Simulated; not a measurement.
{"formula": "Pd3P2S8", "space_group": "P-3m1", "property": "relaxed structure and ground state", "method": {"name": "r²SCAN+rVV10", "program": "dft", "in_general": "The crystal is relaxed with density functional theory in a plane-wave PAW code, using r²SCAN+rVV10, with spin. That is r²SCAN, a meta-GGA functional, with the nonlocal rVV10 term for dispersion forces. DFT starts from a learned potential's guess (PET-MAD or PET-OMat) where that lies near the starting structure, and from the starting structure too where the guess goes far. A few collinear magnetic orders are tried wherever a moment survives, and the relaxation keeps the starting symmetry unless such an order lowers it. All this is at 0 K, for perfectly ordered crystals, without zero-point energy, spin–orbit coupling or a Hubbard U."}, "structure": {"cell": {"a": 6.882, "c": 7.242}, "sites": [["Pd", "3e", 0.5, 0, 0], ["P", "2d", "1/3", "2/3", 0.3333], ["S", "2d", "1/3", "2/3", 0.5972], ["S", "6i", 0.1794, 0.8206, 0.1872]], "relaxed_in": "r²SCAN+rVV10", "starting_structure": "a measured one from the Crystallography Open Database", "before_relaxation": {"space_group": "P-3m1", "cell": {"a": 6.836, "c": 7.239}, "sites": [["Pd", "3e", 0.5, 0, 0], ["P", "2d", "1/3", "2/3", 0.3], ["S", "2d", "1/3", "2/3", 0.58], ["S", "6i", 0.174, 0.826, 0.177]]}}, "values": {"volume_Å3_per_atom": 22.85, "density_g_per_cm3": 3.57, "formation_energy_eV_per_atom": -0.377, "cohesive_energy_eV_per_atom": 3.84, "band_gap_eV": 1.69, "least_direct_gap_eV": 1.83, "magnetic_order": "none"}, "measured": ["Measured at an unlisted temperature: a = 6.836 Å and c = 7.239 Å (Bither et al., Journal of Solid State Chemistry 3, 300, 1971; COD 1527147). The relaxed volume is 1.4% larger. In the measured cell, the relaxed fractional coordinates put every atom within 0.25 Å of its measured place."], "notes_on_the_results": {"notes": ["Relaxed Pd₃P₂S₈: space group P-3m1, 13 atoms in the primitive cell, 22.85 Å³ per atom, 3.57 g/cm³", "Neighbours: Pd has 4 S at 2.35 Å [PdS₄ square, angles 85 to 95°]. P has 4 S (1 at 1.91 and 3 at 2.12 Å). S1 has 1 P at 1.91 Å. S2 has 1 P at 2.12 Å and 2 Pd at 2.35 Å. The shortest Pd–Pd distance is 3.44 Å.", "The strongest bonds, judged by their lengths, form layers, and the shortest contact between those is Pd–S at 3.53 Å.", "DFT ends in this structure both from the starting structure and from a learned potential's guess.", "Formation energy: −0.377 eV per atom, from fcc Pd (space group Fm-3m, ferromagnetic in r²SCAN+rVV10, unlike the real metal; the moments lower it by about 10 meV per atom), black P (space group Cmce; measured enthalpies usually start from red P or else from white P, which lies higher) and orthorhombic S₈ (space group Fddd).", "Magnetism: no moments survive from a start with parallel spins.", "Band gap (r²SCAN+rVV10): 1.69 eV, indirect, from A to K. The least direct gap is 1.83 eV, at K."]}, "run_times": {"this_calculation": ["r²SCAN+rVV10 single point, 2 runs (13 atoms, 48 k-points, spin-polarised): 8 to 9 s each on 4 vCPUs (AMD EPYC).", "r²SCAN+rVV10 relaxation, 2 runs (13 atoms): 5 s (144 k-points, 2 steps) and 8 s (48 k-points, 8 steps) on 16 vCPUs (AMD EPYC).", "r²SCAN+rVV10 relaxation, 2 runs (13 atoms, 3×3×3 k-mesh): 6 s (4 steps) and 9 s (7 steps) on 4 vCPUs (AMD EPYC).", "r²SCAN+rVV10 single point with band energies (13 atoms, 48 k-points, bands at 40 k-points): 6 s on 16 vCPUs (AMD EPYC).", "r²SCAN+rVV10 single point with band energies (13 atoms, 48 k-points, bands at 19 k-points): 9 s on 4 vCPUs (AMD EPYC).", "Together these used 7.8 vCPU-minutes."]}}